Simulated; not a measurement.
{"formula": "Ba2Sr2Sb3", "space_group": "C2/m", "property": "electric field gradients and quadrupole couplings", "method": {"name": "r²SCAN+rVV10", "program": "dft", "known_error": "In our tests on 74 crystals, 83 quadrupole couplings of various elements lay typically 10% from the measured ones, and within 25% four times in five, though small ones can be far off."}, "notes": ["The gradients are for atoms at rest. Vzz is the tensor's principal value of largest size. A coupling is the size of eQVzz/h, for the isotope's tabulated quadrupole moment Q (Stone, IAEA, INDC(NDS)-0833, 2021). A site's number counts its element's sites in the structure's order.", "Spin–orbit coupling is left out, which can move the gradients at and beside Sb. In our tests it moved some heavy elements' by next to nothing, and Bi's in Bi₂Se₃ by over half.", "The remaining notes are on the crystal's structure and ground state.", "Without spin–orbit coupling, a narrow gap in r²SCAN+rVV10 of a compound of Sb, Te, Hg or Tl can be too wide as well as too narrow."], "caution": "Some of these results are doubtful; see the notes after them.", "values": {"sites": {"Ba1": {"Vzz_1e21_V_per_m2": 9.1, "asymmetry": 0.14, "isotope": "137Ba", "quadrupole_coupling_size_MHz": 51.9, "highest_NQR_line_MHz": 26.0}, "Ba2": {"Vzz_1e21_V_per_m2": 3.0, "asymmetry": 0.65, "isotope": "137Ba", "quadrupole_coupling_size_MHz": 17.1, "highest_NQR_line_MHz": 9.13}, "Sr1": {"Vzz_1e21_V_per_m2": -3.55, "asymmetry": 0.31, "isotope": "87Sr", "quadrupole_coupling_size_MHz": 26.2, "highest_NQR_line_MHz": 4.33}, "Sr2": {"Vzz_1e21_V_per_m2": 3.18, "asymmetry": 0.52, "isotope": "87Sr", "quadrupole_coupling_size_MHz": 23.4, "highest_NQR_line_MHz": 3.82}, "Sb1": {"Vzz_1e21_V_per_m2": 4.35, "asymmetry": 0.12, "Vzz_axis": "at 66° to its shortest bond (to Sr)", "isotope": "121Sb", "quadrupole_coupling_size_MHz": 57.2, "highest_NQR_line_MHz": 17.1}, "Sb2": {"Vzz_1e21_V_per_m2": 6.42, "asymmetry": 0.83, "Vzz_axis": "at 55° to its shortest bond (to Sr)", "isotope": "121Sb", "quadrupole_coupling_size_MHz": 84.3, "highest_NQR_line_MHz": 22.9}, "Sb3": {"Vzz_1e21_V_per_m2": 37.5, "asymmetry": 0.06, "Vzz_axis": "towards a neighbouring Sb", "isotope": "121Sb", "quadrupole_coupling_size_MHz": 493, "highest_NQR_line_MHz": 148}}}, "structure": {"cell": {"a": 18.053, "b": 5.35, "c": 14.341, "beta": 124.97}, "sites": [["Ba", "4i", 0.062, 0, 0.2962], ["Ba", "4i", 0.15, 0, 0.0379], ["Sr", "4i", 0.2472, 0, 0.647], ["Sr", "4i", 0.4172, 0, 0.3307], ["Sb", "4i", 0.1779, 0, 0.8166], ["Sb", "4i", 0.3564, 0, 0.5095], ["Sb", "4i", 0.4693, 0, 0.8831]], "relaxed_in": "r²SCAN+rVV10", "starting_structure": "a calculated one from the Open Quantum Materials Database"}, "ground_state": {"method": "r²SCAN+rVV10", "program": "dft", "energy_above_hull_meV_per_atom": 66, "magnetic_order": "none"}, "notes_on_the_results": {"notes": ["By Löwdin's projections, Sb1's p orbital along the axis of Vzz holds 1.32 electrons, and the two across it 1.36 each on average; Sb2's p orbital along the axis of Vzz holds 1.33 electrons, and the two across it 1.37 each on average; Sb3's p orbital along the axis of Vzz holds 0.96 electrons, and the two across it 1.41 each on average. These counts move charge from anions to cations, so they compare only between sites with like neighbours, and to about 0.03 electron. In our tests such counts followed large changes of a gradient, but not always those of about 10%.", "Where the asymmetry is near 1, Vzz's sign and axis say little."]}, "run_times": {"this_property": ["r²SCAN+rVV10 single point with electric field gradients (14 atoms, 81 k-points): 15 s on 16 vCPUs (AMD EPYC).", "r²SCAN+rVV10 single point (14 atoms, 81 k-points): 25 s on 16 vCPUs (AMD EPYC).", "Together these used 11 vCPU-minutes."]}}